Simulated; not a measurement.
{"formula": "Na3Lu(CO3)3", "space_group": "Ama2", "property": "relaxed structure and formation energy", "method": {"name": "r²SCAN", "program": "dft", "known_error": "On oxides and halides in our tests, it missed measured formation enthalpies by 0.07 eV per atom and volumes by 1% on average. Its competing phases and elements may have used any of our builds. Put on one zero, their energies agreed within 0.13 meV per atom in nine of ten, but about one magnetic run in fifty ended in another state."}, "notes": ["A learned potential took the relaxation's first steps, and DFT finished it. No distortion of lower symmetry was looked for, except any that an order of spins or orbitals brings, so the crystal may be unstable against one.", "The hull is built from a list of measured and predicted phases of these elements, in the same method. Most of those were relaxed by a learned potential and then loosely by DFT, which in a few left the potential's cell as it was.", "A label such as Na1 counts that element's sites, in the structure's order.", "The formation energy is relative to bcc Na, hcp Lu (ferromagnetic in r²SCAN, unlike the real metal; the moments lower that metal by about 25 meV per Lu atom), graphite and O₂ molecules.", "Our list of phases has no other structure of this formula, so none was compared.", "The gap in r²SCAN is typically 20 to 30% too narrow, by our tests."], "caution": "Some of these results are doubtful; see the notes after them.", "structure": {"cell": {"a": 9.78, "b": 10.816, "c": 6.956}, "sites": [["Na", "4a", 0, 0, 0], ["Na", "4b", 0.25, 0.0196, 0.3129], ["Na", "4b", 0.25, 0.298, 0.4268], ["Lu", "4b", 0.25, 0.2277, 0.9253], ["C", "4b", 0.25, 0.0137, 0.7012], ["C", "8c", 0.0018, 0.2907, 0.7532], ["O", "4b", 0.25, 0.0138, 0.8895], ["O", "4b", 0.25, 0.1199, 0.6192], ["O", "4b", 0.25, 0.4125, 0.1073], ["O", "8c", 0.0149, 0.1876, 0.8398], ["O", "8c", 0.1103, 0.358, 0.734], ["O", "8c", 0.1144, 0.1712, 0.1916]], "relaxed_in": "r²SCAN", "before_relaxation": {"source": "a guess, made by putting other elements into another crystal's structure, and relaxing or resizing it with learned potentials", "space_group": "Ama2", "cell": {"a": 9.745, "b": 10.781, "c": 6.986}, "sites": [["Na", "4a", 0, 0, 0], ["Na", "4b", 0.25, 0.021, 0.3158], ["Na", "4b", 0.25, 0.2995, 0.4292], ["Lu", "4b", 0.25, 0.2286, 0.9254], ["C", "4b", 0.25, 0.0149, 0.7022], ["C", "8c", 0.0014, 0.2909, 0.7536], ["O", "4b", 0.25, 0.0151, 0.8895], ["O", "4b", 0.25, 0.1214, 0.6208], ["O", "4b", 0.25, 0.4135, 0.1088], ["O", "8c", 0.0147, 0.1886, 0.8426], ["O", "8c", 0.1101, 0.3587, 0.734], ["O", "8c", 0.1151, 0.1717, 0.1915]]}}, "values": {"formation_energy_eV_per_atom": -2.133, "energy_above_hull_meV_per_atom": 0, "cohesive_energy_eV_per_atom": 5.63, "band_gap_eV": 5.69, "density_g_per_cm3": 3.83, "volume_Å3_per_atom": 11.5, "magnetic_order": "none", "dimensions_of_bonding": 3, "is_polar": true, "nearest_neighbours_Å": {"C–O": 1.27, "Na–O": 2.27, "Lu–O": 2.33}, "neighbours": {"Na1": "8 O at 2.32 to 2.57 Å", "Na2": "7 O (6 at 2.27 to 2.39 and 1 at 2.95 Å)", "Na3": "9 O at 2.35 to 2.66 Å", "Lu": "9 O at 2.33 to 2.43 Å", "C1 and C2": "3 O at 1.27 to 1.31 Å", "O1": "1 C at 1.31 Å, 1 Lu at 2.33 Å and 4 Na (1 at 2.35, 2 at 2.57 and 1 at 2.95 Å)", "O2 and O3": "1 C at 1.27 to 1.28 Å, 2 Na at 2.35 to 2.54 Å and 1 Lu at 2.37 to 2.43 Å", "O4": "1 C at 1.27 Å, 2 Na at 2.32 and 2.66 Å and 1 Lu at 2.41 Å", "O5 and O6": "1 C at 1.28 to 1.29 Å, 3 Na at 2.27 to 2.62 Å and 1 Lu at 2.36 to 2.37 Å"}, "shortest_distances_of_other_pairs_Å": {"Na–C": 2.7, "Na–Na": 3.11, "Na–Lu": 3.25}, "lowest_mixture_of_other_formulas": [{"formula": "NaLu(CO3)2", "space_group": "C2/c", "share_of_atoms": 0.625, "formation_energy_eV_per_atom": -2.255, "structure_is_by_analogy": true}, {"formula": "Na2CO3", "space_group": "C2/m", "share_of_atoms": 0.375, "formation_energy_eV_per_atom": -1.875, "structure_is_from": "the Materials Project"}], "energy_above_that_mixture_meV_per_atom": -20}, "notes_on_the_results": {"notes": ["Through its 8 O, Na1 shares faces with 4 Na and 2 Lu, edges with 2 C, and corners with 4 Na, 2 Lu and 4 C. Through its 7 O, Na2 shares faces with 4 Na and 2 Lu, an edge with 1 C, and corners with 1 Na, 1 Lu and 5 C. Through its 9 O, Na3 shares faces with 4 Na and 2 Lu, edges with 3 C, and corners with 3 Na, 3 Lu and 3 C. Through its 9 O, Lu shares faces with 6 Na, edges with 3 C, and corners with 6 Na and 3 C. Through its 3 O, each C shares edges with 2 Na and 1 Lu, and corners with 4 Na and 1 Lu.", "The relaxed crystal is itself among the listed phases, one built by analogy with a form of Na₃GdC₃O₉.", "No moments survive from a start with parallel spins.", "Whether the band gap is direct is left open, since the calculated cell is nearly 2 copies of a smaller one, whose bands it folds together."]}, "run_times": {"relaxation_and_ground_state": ["The learned potential PET-MAD, first guess at the structure, which DFT may not use (32 atoms): 18 s on 4 vCPUs (AMD EPYC).", "r²SCAN single point (32 atoms, 32 k-points, spin-polarised): 68 s on 4 vCPUs (Intel Xeon).", "r²SCAN single point (32 atoms, 108 k-points): 19 s on 16 vCPUs (Intel Xeon).", "r²SCAN relaxation (32 atoms, 32 k-points, 5 steps): 13 s on 16 vCPUs (AMD EPYC).", "r²SCAN single point with band energies (32 atoms, 32 k-points, bands at 54 k-points): 27 s on 16 vCPUs (Intel Xeon).", "r²SCAN single point with band energies (32 atoms, 32 k-points, bands at 4 k-points): 40 s on 4 vCPUs (Intel Xeon).", "Together these used 24 vCPU-minutes."]}}